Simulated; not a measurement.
{"formula": "Sr(BH4)2", "space_group": "Pbcn", "property": "lattice thermal conductivity", "of": {"temperature_K": 300}, "method": {"name": "the phonons' Boltzmann equation with three-phonon, four-phonon and isotope scattering, and wave-like tunnelling between branches, on forces from r²SCAN", "program": "The DFT code, phono3py 4.13 and FourPhonon 1.3, with our own scripts for the force constants", "known_error": "In our tests near 300 K, some in PBEsol, crystals that were too anharmonic for this method or had imaginary modes came out at 0.3 to 4 times the measured value."}, "notes": ["The crystal is taken as perfectly ordered, and any mixing of its elements on one kind of site, as in a solid solution, would usually lower the conductivity, and greatly if their masses differ widely.", "Wavevectors q are in the reciprocal axes of the conventional cell.", "The remaining notes are on the crystal's structure and ground state.", "The gap in r²SCAN is typically 20 to 30% too narrow, by our tests."], "caution": "Some of these results are doubtful; see the notes after them.", "structure": {"cell": {"a": 6.759, "b": 8.523, "c": 7.744}, "sites": [["Sr", "4c", 0, 0.1335, 0.25], ["B", "8d", 0.2105, 0.1529, 0.5765], ["H", "8d", 0.0358, 0.1166, 0.5823], ["H", "8d", 0.2068, 0.3934, 0.2072], ["H", "8d", 0.2079, 0.4044, 0.9513], ["H", "8d", 0.2095, 0.2956, 0.5654]], "relaxed_in": "r²SCAN", "starting_structure": "a calculated one from the Materials Cloud three-dimensional crystals database, as copied in the data set Massive Atomic Diversity"}, "values": {"conductivity_W_per_m_K": null}, "ground_state": {"method": "r²SCAN", "program": "dft", "energy_above_hull_meV_per_atom": 0, "magnetic_order": "none"}, "notes_on_the_results": {"notes": ["The conductivity isn't settled, since at 300 K the calculated widths of its phonons are on average 73.8% of their frequencies, counting none as over 100%, and we trust this perturbation theory only up to 8%. Without four-phonon scattering, whose calculated rates are unsure once they are so high, the mean width would be 8.2%. The fitted force constants give no imaginary phonon.", "The solution itself came to 1.92 W/(m K), as a mean over directions. That and the figures below may be far off, and count as no values. In our tests, crystals that were too anharmonic mostly came out at 0.4 to 0.9 times their measured conductivities, but CuI at 4 times. The force constants were fitted to the forces in 36 randomly displaced supercells, with Born charges found by perturbation theory with r²SCAN.", "By direction, the solution came to 1.75 W/(m K) along a, 2.03 along b and 1.99 along c.", "The heat capacity is 1.74 MJ/(m³ K). In displacements as large as classical thermal motion's, the cubic forces are 19% of the harmonic ones. The strongest bonds set that figure, which says little of a loosely held atom. Over all the modes, most of which carry little heat, the phonons' widths are on average 73.8% of their frequencies, and would be 8.2% without four-phonon scattering. Four-phonon collisions make 78% of the scattering of those that carry the heat.", "Half of the heat is carried by phonons below 39 cm⁻¹, and nine tenths below 80, in a spectrum that reaches 2452 and whose widest gap runs from 1303 to 2364. Half is carried by free paths of over 2.0 nm, in modes that hold 0.48% of the heat capacity. Half is carried by phonons that are faster than 2.0 km/s, and half by those that live longer than 0.83 ps. These medians follow whichever modes still carry the heat, so more scattering can raise them.", "By frequency, in steps of 20 cm⁻¹ from zero, the shares of the heat are 9, 50, 22, 9, 4 and 2%, with 4% above 120. By branch, counted from the lowest at each wavevector, the first 6 carry 16, 28, 29, 8, 3 and 2%, and the other 126 together 12%.", "These are the 8 modes with the largest shares of the heat on this mesh of 125 wavevectors, each with its number of equivalent wavevectors, its frequency, speed and lifetime, and their joint share: branch 3 at q = (1/5, 0, 0), ×2, 39 cm⁻¹, 3.6 km/s, 2.2 ps, 11.1%; branch 3 at q = (0, 1/5, 0), ×2, 34 cm⁻¹, 4.2 km/s, 2.0 ps, 10.0%; branch 2 at q = (0, 0, 1/5), ×2, 21 cm⁻¹, 2.4 km/s, 4.4 ps, 7.9%; branch 3 at q = (0, 0, 1/5), ×2, 41 cm⁻¹, 4.3 km/s, 0.70 ps, 4.3%; branch 2 at q = (1/5, 0, 1/5), ×4, 29 cm⁻¹, 1.9 km/s, 2.0 ps, 4.3%; branch 2 at q = (1/5, 1/5, 1/5), ×8, 34 cm⁻¹, 1.9 km/s, 1.0 ps, 4.1%; branch 1 at q = (0, 1/5, 0), ×2, 13 cm⁻¹, 1.6 km/s, 3.8 ps, 2.8%; branch 2 at q = (0, 1/5, 0), ×2, 19 cm⁻¹, 2.2 km/s, 2.0 ps, 2.8%. The modes nearest Γ also stand for the longer waves that the mesh misses, so their shares, and those of the lowest frequencies, depend on the mesh. The four-phonon rates are sampled at random, so the lifetime and share of a mode that is scattered mostly that way can be far off.", "It would be 26% higher without four-phonon scattering, the same with one isotope of each element, and the same by relaxation times, which treat every collision as resisting the flow. Tunnelling between modes gives 96% of it, or 1.8 W/(m K), which is left out of the shares of the heat above. In grains of 100 nm, whose walls scatter every phonon, it is 1.92 W/(m K), or 100% as much. That includes 1.8 W/(m K) of tunnelling, which was calculated again with the walls' scattering added to the modes' widths. Of the heat in those grains, tunnelling aside, half is carried below 39 cm⁻¹ and nine tenths below 81, and the lowest three branches carry 73%. With tunnelling, the conductivity within such a grain is 1.74 W/(m K) along a, 2.02 along b and 1.99 along c. Tunnelling isn't calculated again for the mean values without four-phonon scattering and with one isotope of each element, but is held at 1.8 W/(m K).", "By the fitted force constants, the lowest optical mode at Γ is 40 cm⁻¹, moving the atoms mostly along a, with 60% of its kinetic energy on Sr, 30% on B and 11% on H; and the lowest mode of the waves that double the cell, at q = (0, 1/2, 0), is 29 cm⁻¹, moving the atoms mostly along a, with 75% of its kinetic energy on Sr and 18% on B. Under 40 cm⁻¹ the fit can be off by tens of cm⁻¹, and can hide a weak instability. A mode can be low because its atoms are heavy, so these shares needn't show which atom is held most loosely.", "At 300 K its phonons are strongly damped. Heat then also shifts their frequencies, which is left out, and can change the value by a third or more. The widths and the four-phonon share may be too high, and the conductivity too low, since the crystal has stiff bonds, with phonons up to 2452 cm⁻¹, and where such bonds swing, as in a molecular ion, this method can overstate four-phonon scattering. Hydrogen's zero-point motion is large, and its effect on the force constants is left out. In our test, r²SCAN gave LiH 1.5 times its measured conductivity, and NaH 3 times a pressed pellet's.", "In its harmonic spectrum, by frozen waves, a mode at Γ or on the zone's boundary is too soft, beside the calculation's noise, to be sure of its frequency or that it's real."]}, "run_times": {"this_property": ["Drawing of randomly displaced supercells: 6 s on 4 vCPUs (AMD EPYC).", "r²SCAN single point, 40 runs: from 7 s (132 atoms, 6 k-points) to 45 s (220 atoms, 9 k-points) on 16 vCPUs, summing to 10 min.", "r²SCAN DFPT permittivity and Born charges with their ground state (44 atoms, 24 k-points, further k-points of its own for the field's response): 15 s on 16 vCPUs (AMD EPYC).", "phono3py and FourPhonon, phonon Boltzmann transport with three-phonon scattering and randomly sampled four-phonon processes, after a fit of force constants to given forces (44 atoms, 125 three-phonon q-points): 8.8 min on 16 vCPUs (AMD EPYC).", "Together these used 5.2 vCPU-hours."]}}